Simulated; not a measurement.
{"material": "amorphous SiO₂/largely crystalline HfO₂ with an oxide layer of 50% C and 50% Gd", "family": "dipole layers between amorphous silica and largely crystalline hafnia", "design": {"dopant": "Gd", "codopant": "C", "share": 50}, "added_cations_1e14_per_cm2": {"C": 3.63, "Gd": 3.63}, "method": "Learned potentials made this structure. NEP89 quenched the two films, and PET-MAD relaxed them, and then, with every mass set to 25 u, melted the middle of the stack at 5000 K, held it at 3200 K for 4.5 ps, cooled it to 1400 K in 9 ps and then to 100 K, and relaxed it. r²SCAN in VASP at 420 eV (PAW, Γ point, dipole correction) then relaxed it for up to 12 steps, towards 0.12 eV/Å. Atoms tagged 0 stayed where the potentials put them, and those tagged 2 moved as one body. A threshold shift is the vacuum step of a blank, which is the same stack with a layer of HfO₂, less this stack's. The learned potential is poor for open 4f shells, so it melted Y in place of Gd, and only the DFT relaxation tells the two apart. There Gd is trivalent, with its 4f electrons held in the core, so their levels are left out of the gap. In trials with C alone, no chain of bonds joined the silica to the hafnia in 12 of 16 cells. The shift of such a cell is that of two separate faces with the oxide between them, and not of a bonded gate stack. About half of the carbon was free CO₂. Our DFT code has no PAW file of Eu, Gd or Yb with 4f in the core, so VASP calculated these cells. The undoped ones are our DFT code's.", "check_against_measurements": "This method missed its check: for six elements, differences between mean shifts were 0.32 V off, where 0.25 was allowed and predicting no change gives 0.44. That supports a large change's direction, and not its size. The other quantities are unchecked. No measured shift was compared for C. Measured with Gd alone, in other stacks: about −0.35 V from a cap of unknown dose, though +0.11 V without the gate's silicon overlayer (Caraveo-Frescas et al., Applied Physics Letters, 2012).", "limits": "There is no silicon channel, gate metal or fixed charge, and the layer was put at the interface by hand. The potentials have no explicit long-range electrostatics. PET-MAD's energies favour large dipoles more than r²SCAN's do, so it probably exaggerates differences between layers. The slab's free faces can set its gap. The melt's height is fixed by an assumed volume for each oxide, which the added thickness mostly repeats.", "note": "This is one small glass. Its step scatters from glass to glass by 0.6 to 1.2 V, depending on the layer, so only the mean of many is a prediction. A state's shares are of its weight inside VASP's PAW spheres, and another division would give other shares.", "zero_of_the_shifts": "The blank only adds HfO₂ to HfO₂, which should shift nothing, yet its vacuum step lies 0.26 ± 0.05 V from that of the stack with no layer, for an unknown cause. So the zero of these shifts is unsure by about that much, and those from the blank were mostly more negative than the measured ones.", "threshold_shift_of_all_cells_V": {"mean": -0.53, "standard_error": 0.09, "cells": 125, "mean_from_the_stack_with_no_layer": -0.276}, "r2SCAN": {"vacuum_step_hafnia_less_silica_eV": -2.232, "slab_gap_eV": 2.88, "highest_filled_state_shares": {"Si": 0.01, "O": 0.95, "Hf": 0.0, "C": 0.0, "Gd": 0.04}, "lowest_empty_state_shares": {"Si": 0.0, "O": 0.16, "Hf": 0.84, "C": 0.0, "Gd": 0.0}, "threshold_shift_V": 0.692, "largest_force_left_eV_per_angstrom": 1.035, "dopants": {"C": {"effective_coordination_number": 2.46, "oxygen_bond_angstrom": 1.231, "share_of_its_oxygens_on_Si": 0.0, "share_of_its_oxygens_on_Hf": 0.6}, "Gd": {"effective_coordination_number": 4.73, "oxygen_bond_angstrom": 2.248, "share_of_its_oxygens_on_Si": 0.63, "share_of_its_oxygens_on_Hf": 0.42}}, "Si_O_Si_bridges": 40, "oxygens_on_one_Si": 16, "O_O_bonds": 0}, "structure_from_the_learned_potentials": {"cell_angstrom": [10.5, 10.5, 30.0], "elements": "Si O Si O O O O Si Si Si O Si Si O O O O O Si O O O Si Si O O Si O O Si Si O Si O O O O O Si O O Si O O O O O Si Si O O O O Si Si O O O O O O Si Si O O O O Si O Si O O O Hf Hf O Hf Hf O Hf Hf O O O O O O O O O Hf Hf Hf O O O O O O O Hf Hf Hf Hf O O O O Hf O O O Hf O O Hf O O O O O Hf O O O O O Hf O O O O Hf O Hf Hf Hf Hf O O O O O Hf C O O Gd O Gd Gd C O O C O O Gd O O O C O O O O", "tags": "1111100100001101100111010101011000010011100001010010110000011100101110112221112112112111112221111212111212121111121222121121221211121111121112211111111111111111111111", "positions_angstrom": [[6.456, 6.158, 9.816], [1.295, 9.199, 11.113], [2.105, 3.811, 10.806], [2.892, 2.614, 11.487], [8.518, 9.597, 13.699], [4.228, 0.771, 6.013], [3.615, 0.023, 8.368], [10.213, 6.487, 10.146], [8.544, 1.323, 6.129], [1.654, 8.799, 6.633], [7.317, 7.693, 6.11], [6.32, 3.353, 6.165], [0.563, 9.075, 17.15], [7.966, 3.184, 9.494], [10.498, 6.438, 8.554], [5.19, 5.316, 9.326], [9.73, 4.942, 10.279], [3.289, 8.769, 6.464], [4.272, 9.977, 6.982], [3.687, 7.49, 9.572], [8.799, 3.36, 12.052], [1.001, 7.864, 18.255], [1.027, 1.058, 5.844], [6.66, 2.285, 9.155], [3.034, 5.487, 8.03], [6.709, 1.036, 14.915], [7.544, 6.204, 6.753], [9.188, 7.459, 10.91], [8.376, 9.32, 7.993], [7.939, 10.434, 14.911], [8.41, 4.158, 10.675], [3.107, 3.1, 7.139], [0.102, 6.146, 6.974], [7.594, 2.522, 5.58], [7.888, 10.376, 5.713], [0.365, 0.808, 12.411], [9.104, 5.886, 6.446], [1.35, 9.315, 8.175], [10.135, 3.887, 12.844], [9.72, 0.101, 10.008], [3.316, 7.704, 12.088], [2.081, 4.222, 7.674], [1.308, 1.248, 7.45], [0.946, 4.78, 6.667], [2.177, 1.953, 5.066], [9.574, 8.669, 16.672], [8.712, 1.345, 7.773], [4.428, 8.111, 10.912], [7.343, 9.203, 6.713], [6.665, 4.953, 6.172], [4.662, 9.658, 11.069], [1.139, 9.95, 5.586], [0.923, 4.008, 11.932], [3.685, 5.864, 9.436], [8.544, 0.18, 8.897], [5.803, 9.532, 7.105], [6.145, 2.661, 7.643], [0.892, 7.412, 6.325], [7.179, 6.339, 8.332], [1.144, 6.672, 10.879], [1.609, 3.669, 9.194], [0.537, 0.108, 11.005], [2.012, 0.276, 8.561], [4.918, 3.121, 5.328], [5.465, 2.541, 10.146], [10.025, 1.533, 5.484], [1.739, 0.828, 10.025], [1.684, 7.819, 11.904], [7.101, 0.701, 9.46], [3.613, 2.255, 5.839], [3.088, 5.096, 10.719], [5.924, 7.399, 10.755], [2.04, 9.579, 23.085], [9.046, 7.908, 24.215], [0.307, 5.471, 22.607], [0.063, 6.21, 20.585], [7.244, 0.087, 20.135], [10.423, 5.772, 18.396], [9.056, 4.481, 23.112], [3.965, 0.508, 19.656], [7.846, 7.77, 16.889], [7.297, 6.662, 24.343], [0.3, 5.518, 16.485], [7.316, 1.162, 21.904], [5.544, 1.515, 23.79], [5.335, 9.564, 20.02], [8.359, 6.53, 15.438], [5.773, 3.106, 13.296], [5.727, 1.756, 20.035], [8.867, 7.159, 18.651], [3.787, 0.18, 23.622], [7.288, 0.179, 23.634], [5.544, 7.916, 24.209], [4.172, 6.225, 17.695], [3.728, 3.73, 21.197], [1.869, 5.585, 19.117], [2.13, 1.518, 20.084], [3.799, 9.102, 24.925], [5.614, 4.476, 19.074], [9.047, 1.511, 23.805], [7.327, 3.566, 19.14], [9.072, 2.59, 21.977], [1.94, 7.404, 20.201], [3.807, 5.474, 22.605], [0.464, 10.46, 18.127], [2.046, 1.515, 23.787], [8.679, 2.067, 19.892], [2.035, 7.009, 22.408], [9.4, 4.84, 15.379], [3.898, 1.171, 21.831], [7.146, 2.408, 17.493], [7.33, 8.738, 21.045], [2.035, 2.539, 21.93], [5.557, 4.488, 23.102], [0.65, 2.902, 17.7], [0.286, 0.177, 23.632], [5.537, 7.008, 22.403], [3.796, 6.66, 24.346], [6.013, 7.367, 18.351], [0.292, 9.097, 24.934], [4.307, 9.47, 15.42], [5.787, 7.551, 20.446], [7.286, 9.1, 24.934], [1.986, 2.124, 16.096], [2.056, 4.485, 23.104], [0.297, 6.657, 24.352], [7.302, 3.637, 21.406], [7.312, 5.472, 22.605], [9.218, 9.948, 20.033], [9.182, 0.76, 15.665], [7.456, 10.459, 18.174], [5.546, 9.58, 23.073], [6.169, 0.744, 16.868], [0.317, 3.569, 21.536], [0.782, 10.395, 20.122], [9.12, 7.891, 20.552], [5.54, 2.554, 21.977], [2.043, 7.911, 24.214], [7.372, 3.819, 14.81], [0.505, 8.614, 21.022], [0.253, 1.062, 21.79], [9.05, 7.004, 22.407], [9.04, 9.575, 23.088], [3.668, 4.682, 19.053], [6.584, 3.413, 14.043], [7.293, 6.208, 20.695], [2.855, 3.319, 17.781], [4.09, 1.133, 10.717], [2.636, 9.38, 19.894], [0.671, 0.833, 14.565], [9.345, 1.461, 17.775], [1.82, 2.759, 17.163], [7.098, 9.416, 15.966], [9.693, 5.381, 13.465], [5.293, 6.75, 17.398], [3.009, 0.139, 13.898], [8.859, 4.456, 18.19], [9.233, 7.623, 13.07], [0.813, 7.849, 13.249], [4.42, 0.693, 17.754], [3.877, 6.432, 20.563], [3.616, 10.027, 14.688], [5.832, 6.769, 16.279], [7.267, 5.274, 10.91], [10.255, 3.148, 14.312], [1.351, 9.616, 15.876]]}, "structure_after_r2SCAN": {"cell_angstrom": [10.5, 10.5, 30.0], "elements": "Si O Si O O O O Si Si Si O Si Si O O O O O Si O O O Si Si O O Si O O Si Si O Si O O O O O Si O O Si O O O O O Si Si O O O O Si Si O O O O O O Si Si O O O O Si O Si O O O Hf Hf O Hf Hf O Hf Hf O O O O O O O O O Hf Hf Hf O O O O O O O Hf Hf Hf Hf O O O O Hf O O O Hf O O Hf O O O O O Hf O O O O O Hf O O O O Hf O Hf Hf Hf Hf O O O O O Hf C O O Gd O Gd Gd C O O C O O Gd O O O C O O O O", "tags": "1111100100001101100111010101011000010011100001010010110000011100101110112221112112112111112221111212111212121111121222121121221211121111121112211111111111111111111111", "positions_angstrom": [[6.452, 6.165, 9.813], [1.32, 9.204, 11.1], [2.165, 3.725, 10.755], [3.004, 2.565, 11.436], [8.416, 9.576, 13.494], [4.228, 0.771, 6.013], [3.615, 0.023, 8.368], [10.205, 6.472, 10.127], [8.544, 1.323, 6.129], [1.654, 8.799, 6.633], [7.317, 7.693, 6.11], [6.32, 3.353, 6.165], [0.411, 8.984, 17.115], [8.013, 3.246, 9.371], [10.498, 6.438, 8.554], [5.178, 5.335, 9.328], [9.748, 4.93, 10.304], [3.289, 8.769, 6.464], [4.272, 9.977, 6.982], [3.657, 7.481, 9.646], [8.746, 3.262, 11.938], [0.927, 8.001, 18.348], [1.027, 1.058, 5.844], [6.708, 2.324, 9.135], [3.034, 5.487, 8.03], [6.36, 0.708, 14.821], [7.544, 6.204, 6.753], [9.125, 7.469, 10.766], [8.376, 9.32, 7.993], [7.685, 10.238, 14.728], [8.402, 4.155, 10.611], [3.107, 3.1, 7.139], [0.102, 6.146, 6.974], [7.594, 2.522, 5.58], [7.888, 10.376, 5.713], [0.267, 0.828, 12.329], [9.104, 5.886, 6.446], [1.35, 9.315, 8.175], [10.128, 3.741, 12.679], [9.723, 0.068, 9.98], [3.254, 7.667, 12.162], [2.081, 4.222, 7.674], [1.308, 1.248, 7.45], [0.946, 4.78, 6.667], [2.177, 1.953, 5.066], [9.452, 8.447, 16.676], [8.712, 1.345, 7.773], [4.397, 8.074, 11.001], [7.343, 9.203, 6.713], [6.665, 4.953, 6.172], [4.641, 9.61, 11.219], [1.139, 9.95, 5.586], [0.944, 3.805, 11.835], [3.666, 5.857, 9.449], [8.544, 0.18, 8.897], [5.803, 9.532, 7.105], [6.145, 2.661, 7.643], [0.892, 7.412, 6.325], [7.179, 6.339, 8.332], [1.079, 6.661, 10.96], [1.626, 3.626, 9.169], [0.538, 0.099, 10.954], [2.012, 0.276, 8.561], [4.918, 3.121, 5.328], [5.578, 2.612, 10.184], [10.025, 1.533, 5.484], [1.724, 0.833, 10.013], [1.631, 7.836, 11.933], [7.104, 0.724, 9.465], [3.613, 2.255, 5.839], [3.056, 5.077, 10.72], [5.899, 7.37, 10.8], [1.8, 9.009, 22.93], [8.806, 7.338, 24.06], [0.067, 4.901, 22.452], [-0.142, 5.573, 20.445], [7.16, -0.484, 19.96], [10.127, 4.884, 18.428], [8.815, 3.912, 22.958], [3.771, -0.014, 19.593], [7.795, 7.507, 16.766], [7.056, 6.093, 24.188], [-0.101, 5.087, 16.535], [7.031, 0.571, 21.767], [5.304, 0.945, 23.635], [5.17, 9.098, 20.009], [8.319, 6.509, 15.116], [5.548, 3.137, 13.448], [5.495, 1.341, 19.91], [8.752, 6.518, 18.457], [3.547, -0.39, 23.467], [7.048, -0.391, 23.479], [5.303, 7.346, 24.054], [4.139, 5.723, 17.524], [3.462, 3.231, 21.059], [1.683, 5.336, 18.8], [1.913, 0.969, 19.983], [3.558, 8.532, 24.77], [5.363, 4.085, 19.04], [8.806, 0.942, 23.651], [6.837, 2.874, 19.151], [8.833, 1.985, 21.836], [1.711, 6.986, 20.058], [3.567, 4.904, 22.451], [0.196, 10.386, 18.047], [1.805, 0.946, 23.633], [8.373, 1.356, 19.802], [1.795, 6.439, 22.254], [9.214, 4.75, 15.059], [3.677, 0.67, 21.724], [6.772, 1.808, 17.448], [7.172, 8.174, 20.895], [1.796, 1.97, 21.765], [5.317, 3.918, 22.948], [0.467, 2.918, 18.157], [0.046, -0.392, 23.478], [5.297, 6.438, 22.248], [3.556, 6.091, 24.191], [5.832, 7.045, 18.237], [0.052, 8.528, 24.779], [4.065, 8.835, 14.993], [5.584, 7.083, 20.337], [7.046, 8.53, 24.779], [1.207, 1.903, 16.318], [1.816, 3.916, 22.949], [0.057, 6.087, 24.197], [7.07, 3.056, 21.315], [7.071, 4.902, 22.45], [9.034, 9.268, 19.798], [8.869, 0.573, 15.558], [7.124, 9.766, 18.018], [5.305, 9.01, 22.918], [5.896, 0.17, 16.744], [0.061, 2.976, 21.403], [0.555, 9.804, 19.943], [8.915, 7.262, 20.364], [5.3, 1.999, 21.888], [1.802, 7.341, 24.059], [7.323, 3.6, 14.89], [0.242, 8.03, 20.939], [-0.003, 0.451, 21.63], [8.809, 6.434, 22.252], [8.8, 9.005, 22.933], [3.445, 4.362, 18.966], [6.43, 3.328, 14.157], [7.058, 5.675, 20.573], [2.692, 2.873, 17.744], [4.211, 1.1, 10.615], [2.519, 8.91, 20.043], [0.396, 0.584, 14.462], [9.17, 1.438, 17.601], [1.484, 2.551, 17.371], [6.963, 9.03, 15.682], [9.752, 5.289, 13.244], [5.312, 6.198, 17.332], [2.802, -0.069, 13.825], [8.522, 3.645, 18.356], [9.101, 7.57, 12.925], [0.696, 7.968, 13.24], [4.176, 0.051, 17.677], [3.64, 5.949, 20.421], [3.386, 9.595, 14.427], [6.043, 6.0, 16.333], [7.274, 5.27, 10.896], [10.128, 3.04, 14.17], [1.203, 9.488, 15.836]]}, "run_times": ["melt and quench of 2 cells with the learned potential PET-MAD, 64 runs (166 atoms): 3,452 to 7,091 s each on 4 vCPUs (AMD EPYC).", "r²SCAN relaxation in VASP, 126 runs (166 atoms): 1,033 to 8,499 s each on 16 vCPUs (AMD EPYC, Intel Xeon).", "HSE06 single point in VASP, 4 runs (166 atoms): 1,476 to 3,916 s each on 16 vCPUs (AMD EPYC)."]}